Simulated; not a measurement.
{"formula": "Zr2Rh3Al", "space_group": "P6_3/mmc", "property": "orbital make-up of the electronic states", "method": {"name": "r²SCAN, with Löwdin's projections of the states", "program": "our DFT code", "known_error": "In our tests on 61 crystals, our DFT code and VASP agreed within 0.05 eV on a centre and 1 point on a share nine times in ten, but another choice of orbitals often changes a share by 10 to 60% of itself, and typically moves a centre by 0.1 eV, or by 0.3 for an early metal's d and 0.7 for a metal's p."}, "notes": ["Our DFT code projects the states on free atoms' orbitals, made orthogonal by Löwdin's method, and our own script averages over energy, so counts and shares are approximate.", "A shell's centre is the mean energy of the middle 80% of its filled states, over all its element's atoms, and its marks are the means around their 10% and 90% points. Its count includes its share of the bonds, so a formally empty shell has one too.", "Energies are from the Fermi level, and states are counted down to −12 eV, or −17 for Zr 4d and Al 3p. A shell may have gaps between its marks, so its centre is a mean and needn't be a level. Weight in a distant band can pull a mark far out, and the centre too.", "Densities of states are of both spins, and are converged to about 5%, except beside narrow peaks and in dips. Those at the Fermi level are averaged over about 0.1 eV, so beside a steep edge they take in its tail.", "The rest of the states lies in shells that aren't named, such as most elements' outer s, or in no orbital, as between the atoms. Most metals' empty p shells aren't projected on, so their neighbours' counts and shares take in part of that weight."], "structure": {"cell": {"a": 5.393, "c": 7.761}, "sites": [["Zr", "4f", "1/3", "2/3", 0.0585], ["Rh", "6h", 0.83, 0.66, 0.25], ["Al", "2a", 0, 0, 0]], "relaxed_in": "r²SCAN", "starting_structure": "a calculated one from the Open Quantum Materials Database"}, "values": {"filled_shells": {"Zr 4d": {"electrons_per_atom": 2.9, "centre_eV": -2.63, "lower_mark_eV": -4.9, "upper_mark_eV": -0.5}, "Rh 4d": {"electrons_per_atom": 8.3, "centre_eV": -3.09, "lower_mark_eV": -4.9, "upper_mark_eV": -1.2}, "Al 3p": {"electrons_per_atom": 2.2, "centre_eV": -3.62, "lower_mark_eV": -5.5, "upper_mark_eV": -0.7}}, "states_at_the_fermi_level_per_eV_per_atom": 0.66, "mean_states_per_eV_per_atom_in_ranges_from_the_fermi_level": {"−1.5 to 0 eV": 0.74, "−0.3 to 0 eV": 0.49, "0 to 0.3 eV": 0.92, "0 to 1.5 eV": 0.92}, "shares_at_the_fermi_level_percent": {"Zr 4d": 48, "Rh 4d": 29, "Al 3p": 12, "the rest": 11}, "states_at_the_fermi_level_per_eV_per_atom_of_its_element": {"Zr 4d": 0.94, "Rh 4d": 0.38, "Al 3p": 0.49}}, "ground_state": {"method": "r²SCAN", "program": "our DFT code", "energy_above_hull_meV_per_atom": 85, "magnetic_order": "none"}, "notes_on_the_results": {"notes": ["Within 1.5 eV of the Fermi level the density of states, per eV and atom and averaged over about 0.1 eV, is highest (1.60) at −1.40 eV. It stays above half of that from −1.98 to −1.07 eV, which reaches beyond those 1.5 eV. Within 1.5 eV of the Fermi level it is lowest (0.34) at −0.65 eV."]}, "run_times": {"this_property": ["Our DFT code, r²SCAN single point with density of states (12 atoms, 320 k-points, 1,764-point k-mesh for the density of states): 13 s on 16 vCPUs (AMD EPYC)."]}}